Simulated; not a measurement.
{"formula": "NiZr4S8", "space_group": "C2/m", "property": "band gap", "method": {"name": "HSE06, without phonons or spin–orbit coupling", "program": "dft", "known_error": "In our tests HSE06 left no gap in two magnets that are measured to have one of about 1 eV or more."}, "notes": ["The calculation keeps the crystal's symmetry, so it could miss a gap that needs orbitals or charges to order, or atoms to pair.", "The remaining notes are on the crystal's structure and ground state.", "Without a U, r²SCAN can turn an insulating sulfide or selenide with moments into a metal, as r²SCAN did GaV₄S₈ in our tests, though most such metals had no gap in HSE06 either.", "r²SCAN can give a metal moments that are too large, or that the real one lacks, and can choose the wrong order."], "values": {"band_gap_eV": 0.0}, "structure": {"cell": {"a": 11.616, "b": 7.273, "c": 8.539, "beta": 132.69}, "sites": [["Ni", "2a", 0, 0, 0], ["Zr", "4h", 0, 0.2526, 0.5], ["Zr", "4i", 0.2636, 0, 0.0021], ["S", "4i", 0.0355, 0, 0.3224], ["S", "4i", 0.4504, 0, 0.6608], ["S", "8j", 0.202, 0.2385, 0.1638]], "relaxed_in": "r²SCAN", "starting_structure": "a guess, made by putting other elements into another crystal's structure, and relaxing or resizing it with learned potentials"}, "ground_state": {"method": "r²SCAN", "program": "dft", "energy_above_hull_meV_per_atom": 50, "band_gap_eV": 0.0, "magnetic_order": "antiferromagnetic"}, "run_times": {"this_property": ["HSE06 single point with band energies, 2 runs (26 atoms, 36 k-points, bands at 14 k-points, spin-polarised): 59 s to 1.8 min each on 32 vCPUs.", "PBEsol+U single point, 2 runs (26 atoms, 6 k-points, spin-polarised): 15 to 16 s each on 4 vCPUs (Intel Xeon).", "PBEsol+U search for the lowest filling of the orbitals (26 atoms, 6 k-points, spin-polarised, light settings): 3.2 min on 4 vCPUs (Intel Xeon).", "Together these used 1.8 vCPU-hours."]}}